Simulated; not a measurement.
{"formula": "Pb3Mn3(TeO6)(PO4)2", "space_group": "P321", "property": "relaxed structure and formation energy", "method": {"name": "r²SCAN+U (U = 1.7 eV on Mn)", "program": "dft", "known_error": "On oxides and halides with a U in our tests, it missed measured formation enthalpies by 0.03 eV per atom and volumes by 1% on average. Its competing phases and elements may have used one too. Put on one zero, their energies agreed within 0.13 meV per atom in nine of ten, but about one magnetic run in fifty ended in another state."}, "notes": ["A learned potential took the relaxation's first steps, and DFT finished it. No distortion of lower symmetry was looked for, except any that an order of spins or orbitals brings, so the crystal may be unstable against one.", "The values with spin–orbit coupling rest on a further run, with no atom moved and the spins started along c. All the others leave it out. In our tests on four compounds of Pb, formation energies lay 0.12 eV per atom below measured enthalpies on average without the coupling, and 0.03 below with it.", "The hull is built from a list of measured and predicted phases of these elements, in the same method. Most of those were relaxed by a learned potential and then loosely by DFT, which in a few left the potential's cell as it was.", "The energies of the metals with a U, and of O₂, F₂ and Cl₂, each have a shift that is fitted to measured formation enthalpies.", "A label such as O1 counts that element's sites, in the structure's order.", "Our list of phases has no other structure of this formula, so none was compared.", "In our tests on oxides, the gap in r²SCAN with a U missed measured ones by 0.5 eV on average, and was about as often too wide as too narrow.", "With spin–orbit coupling a gap in r²SCAN+U is usually too narrow, so it needn't be nearer the real one than the gap without.", "r²SCAN+U can choose the wrong magnetic order, or give one to a crystal that really has none."], "caution": "Some of these results are doubtful; see the notes after them.", "structure": {"cell": {"a": 8.538, "c": 5.342}, "sites": [["Pb", "3e", 0.3981, 0, 0], ["Mn", "3f", 0.7471, 0, 0.5], ["P", "2d", "1/3", "2/3", 0.439], ["Te", "1a", 0, 0, 0], ["O", "2d", "1/3", "2/3", 0.7243], ["O", "6g", 0.0874, 0.2125, 0.7933], ["O", "6g", 0.2121, 0.7379, 0.329]], "relaxed_in": "r²SCAN+U (U = 1.7 eV on Mn)", "before_relaxation": {"source": "a calculated one from the Materials Project", "space_group": "P321", "cell": {"a": 8.506, "c": 5.329}, "sites": [["Pb", "3e", 0.4005, 0, 0], ["Mn", "3f", 0.7481, 0, 0.5], ["P", "2d", "1/3", "2/3", 0.4411], ["Te", "1a", 0, 0, 0], ["O", "2d", "1/3", "2/3", 0.7267], ["O", "6g", 0.0887, 0.2134, 0.7933], ["O", "6g", 0.2122, 0.7384, 0.3311]]}}, "values": {"formation_energy_eV_per_atom": -2.0, "energy_above_hull_meV_per_atom": 5, "band_gap_eV": 2.58, "gap_is_direct": false, "least_direct_gap_eV": 2.8, "density_g_per_cm3": 5.91, "volume_Å3_per_atom": 14.66, "magnetic_order": "ferrimagnetic", "kind_of_order_is_decided_in_this_method": false, "net_moment_μB_per_formula_unit": 5.0, "formation_energy_with_spin_orbit_eV_per_atom": -1.954, "band_gap_with_spin_orbit_eV": 2.4, "dimensions_of_bonding": 3, "is_polar": false, "nearest_neighbours_Å": {"P–O": 1.52, "Te–O": 1.93, "Mn–O": 2.02, "Pb–O": 2.34}, "neighbours": {"Pb": "8 O (2 at 2.34, 2 at 2.66 and 4 at 3.00 to 3.09 Å, the nearest two 66° apart)", "Mn": "4 O (2 at 2.02 and 2 at 2.06 Å) [MnO₄ tetrahedron, angles 102 to 128°]", "P": "4 O (1 at 1.52 and 3 at 1.55 Å)", "Te": "6 O at 1.93 Å [TeO₆ octahedron, angles 83 to 97°]", "O1": "1 P at 1.52 Å and 3 Pb at 3.00 Å", "O2": "1 Te at 1.93 Å, 1 Mn at 2.02 Å (Te–O–Mn 121°) and 1 Pb at 2.34 Å", "O3": "1 P at 1.55 Å, 1 Mn at 2.06 Å (P–O–Mn 128°) and 1 Pb at 2.66 Å"}, "shortest_distances_of_other_pairs_Å": {"Pb–Te": 3.4, "Mn–Mn": 3.74}, "lowest_mixture_of_other_formulas": [{"formula": "Pb3(PO4)2", "space_group": "C2/c", "share_of_atoms": 0.565, "formation_energy_eV_per_atom": -2.159, "structure_is_from": "the Materials Project"}, {"formula": "Mn2Te3O8", "space_group": "C2/c", "share_of_atoms": 0.188, "formation_energy_eV_per_atom": -1.505, "structure_is_from": "the Materials Project"}, {"formula": "Mn2O3", "space_group": "Pbca", "share_of_atoms": 0.145, "formation_energy_eV_per_atom": -2.018, "structure_is_from": "the Materials Project"}, {"formula": "Mn3O4", "space_group": "I4_1/amd", "share_of_atoms": 0.101, "formation_energy_eV_per_atom": -2.061}], "energy_above_that_mixture_meV_per_atom": 5}, "measured": ["Measured on Pb3Mn3TeP2O14 (trigonal): density 6.029 g/cm³ (X-ray density)."], "notes_on_the_results": {"notes": ["Through its 8 O, Pb shares edges with 4 Pb, 2 P and 1 Te, and corners with 6 Mn and 2 P. Through its 4 O, Mn shares corners with 6 Pb, 2 P and 2 Te. Through its 4 O, P shares edges with 3 Pb, and corners with 3 Pb and 3 Mn. Through its 6 O, Te shares edges with 3 Pb, and corners with 6 Mn.", "The formation energy is relative to fcc Pb, Mn's fitted energy, black P (measured enthalpies usually start from red P or else from white P, which lies higher), trigonal Te and O₂'s fitted energy.", "The relaxed crystal is itself among the listed phases, one from the Materials Project, and the Materials Project or the COD lists a sample in its space group.", "The magnetic order is undecided, since the lowest states are too close to rank with confidence.", "The gap depends on the order: in r²SCAN+U and on the same k-points, another state, with opposed spins and no net moment, has a gap that is 0.08 eV wider.", "Occupations of the d shells' natural orbitals, out of 1 for each spin, with U = 1.7 eV on Mn: Mn, majority 1.00, 0.99 × 3, 0.98 and minority 0.09, 0.06 × 2, 0.03 × 2.", "The band gap is indirect, from Γ to A. Both edges of the gap belong to the majority spin. The least direct gap within one spin lies at a point near k = (0.08, 0, 0.48). Here k is in the reciprocal axes of the conventional cell."]}, "run_times": {"relaxation_and_ground_state": ["The learned potential PET-OMat, first guess at the structure, which DFT may not use (23 atoms): 11 s on 4 vCPUs (AMD EPYC).", "r²SCAN+U single point, 4 runs (23 atoms, spin-polarised): from 29 s (36 k-points, light settings) to 39 s (72 k-points, light settings) on 4 vCPUs (AMD EPYC), summing to 2.3 min.", "r²SCAN+U single point, 10 runs (spin-polarised): from 16 s (23 atoms, 36 k-points, light settings) to 68 s (46 atoms, 72 k-points) on 16 vCPUs (AMD EPYC), summing to 5.6 min.", "r²SCAN+U relaxation (23 atoms, 36 k-points, spin-polarised, 6 steps): 34 s on 16 vCPUs (AMD EPYC).", "r²SCAN+U single point with band energies, 4 runs (23 atoms, spin-polarised): from 20 s (36 k-points, bands at 16 k-points) to 85 s (144 k-points, bands at 101 k-points) on 16 vCPUs (AMD EPYC), summing to 3.6 min.", "r²SCAN+U+SOC single point with band energies, 2 runs (23 atoms, 36 k-points): 4.0 min (bands at 16 k-points) and 32 min (with a search for the band edges over many further k-points) on 16 vCPUs (AMD EPYC).", "Together these used 12 vCPU-hours."]}}